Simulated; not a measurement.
{"formula": "YFe6Sn6", "space_group": "Immm", "property": "orbital make-up of the electronic states", "method": {"name": "r²SCAN, with Löwdin's projections of the states", "program": "our DFT code", "known_error": "In our tests on 61 crystals, our DFT code and VASP agreed within 0.05 eV on a centre and 1 point on a share nine times in ten, but another choice of orbitals often changes a share by 10 to 60% of itself, and typically moves a centre by 0.1 eV, or by 0.3 for an early metal's d and 0.7 for a metal's p."}, "notes": ["Our DFT code projects the states on free atoms' orbitals, made orthogonal by Löwdin's method, and our own script averages over energy, so counts and shares are approximate.", "A shell's centre is the mean energy of the middle 80% of its filled states, over all its element's atoms, and its marks are the means around their 10% and 90% points. Its count includes its share of the bonds, so a formally empty shell has one too.", "Energies are from the Fermi level, and states are counted down to −12 eV, or −17 for Y 4d, Sn 5s and Sn 5p. A shell may have gaps between its marks, so its centre is a mean and needn't be a level. Weight in a distant band can pull a mark far out, and the centre too.", "Densities of states are of both spins, and are converged to about 5%, except beside narrow peaks and in dips. Those at the Fermi level are averaged over about 0.1 eV, so beside a steep edge they take in its tail.", "The rest of the states lies in shells that aren't named, such as most elements' outer s, or in no orbital, as between the atoms. Most metals' empty p shells aren't projected on, so their neighbours' counts and shares take in part of that weight.", "The d shell of Y is wide enough to take in part of the neighbours' states, so its weight in the filled states and at the Fermi level can be too high.", "These states are calculated without spin–orbit coupling, which would split Sn 5p.", "The remaining notes are on the crystal's structure and ground state.", "r²SCAN puts the magnetic metals Cr, Fe and Co too low in energy beside many of their compounds, so one that has been made can seem unstable, most of all where that element is among its competing phases. r²SCAN puts grey tin, the reference for Sn, about 0.1 eV per atom too far below white tin, the metal (against the real difference in Mehl et al., arXiv:2010.07168). So a metal's formation energy can be about 0.1 eV too high for each Sn atom, as our fit to measured intermetallics also finds, with a wide scatter. That changes its energy above the hull only where elemental Sn is a competing phase.", "r²SCAN can give a metal moments that are too large, or that the real one lacks, and can choose the wrong order."], "caution": "The crystal's structure or ground state is in some doubt; see the notes after the results.", "values": {"filled_shells": {"Y 4d": {"electrons_per_atom": 2.5, "centre_eV": -2.86, "lower_mark_eV": -7.8, "upper_mark_eV": -0.6}, "Fe 3d": {"electrons_per_atom": 6.8, "centre_eV": -2.88, "lower_mark_eV": -4.6, "upper_mark_eV": -1.0}, "Sn 5s": {"electrons_per_atom": 1.4, "centre_eV": -8.08, "lower_mark_eV": -10.8, "upper_mark_eV": -3.4}, "Sn 5p": {"electrons_per_atom": 2.9, "centre_eV": -3.82, "lower_mark_eV": -8.0, "upper_mark_eV": -1.2}}, "states_at_the_fermi_level_per_eV_per_atom": 0.38, "mean_states_per_eV_per_atom_in_ranges_from_the_fermi_level": {"−1.5 to 0 eV": 0.65, "−0.3 to 0 eV": 0.29, "0 to 0.3 eV": 0.45, "0 to 1.5 eV": 0.83}, "shares_at_the_fermi_level_percent": {"Fe 3d": 59, "Sn 5p": 19, "Y 4d": 12, "Sn 5s": 4, "the rest": 6}, "states_at_the_fermi_level_per_eV_per_atom_of_its_element": {"Y 4d": 0.59, "Fe 3d": 0.48, "Sn 5s": 0.034, "Sn 5p": 0.16}}, "structure": {"cell": {"a": 5.421, "b": 8.966, "c": 28.097}, "sites": [["Y", "2a", 0, 0, 0], ["Y", "4j", 0.5, 0, 0.1696], ["Fe", "4h", 0, 0.2539, 0.5], ["Fe", "8k", 0.25, 0.25, 0.25], ["Fe", "8l", 0, 0.2472, 0.1668], ["Fe", "16o", 0.2495, 0.2469, 0.0833], ["Sn", "4g", 0, 0.3361, 0], ["Sn", "4i", 0, 0, 0.1121], ["Sn", "4i", 0, 0, 0.2242], ["Sn", "4i", 0, 0, 0.4448], ["Sn", "4j", 0.5, 0, 0.0563], ["Sn", "4j", 0.5, 0, 0.2807], ["Sn", "4j", 0.5, 0, 0.3904], ["Sn", "8l", 0, 0.1634, 0.3338]], "relaxed_in": "r²SCAN", "starting_structure": "a calculated one from the Materials Project"}, "ground_state": {"method": "r²SCAN", "program": "our DFT code", "energy_above_hull_meV_per_atom": 70, "magnetic_order": "antiferromagnetic", "kind_of_order_is_decided_in_this_method": false}, "notes_on_the_results": {"notes": ["Within 1.5 eV of the Fermi level the density of states, per eV and atom and averaged over about 0.1 eV, is highest (1.37) at +1.20 eV. Within 1.5 eV of the Fermi level it is lowest (0.25) at −0.20 eV.", "The remaining notes are on the crystal's structure and ground state.", "The magnetic order is undecided, since the lowest states are too close to rank with confidence."]}, "run_times": {"this_property": ["Our DFT code, r²SCAN single point with density of states (78 atoms, 84 k-points, 288-point k-mesh for the density of states, spin-polarised): 21 min on 32 vCPUs (AMD EPYC)."]}}